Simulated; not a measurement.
{"formula": "Zr2CrIn", "space_group": "P4/mmm", "property": "magnetic ground state among collinear orders", "method": {"name": "r²SCAN", "program": "dft", "known_error": "On metals of V to Ni other than oxides and halides in our tests, it told rightly whether a magnet has a net moment or is an antiferromagnet in 82 of 96, made strong magnets' net moments 14% too large on average, and gave moments to 13 of 22 that have no magnetic order. Its competing phases and elements may have used any of our builds. Put on one zero, their energies agreed within 0.13 meV per atom in nine of ten, but about one magnetic run in fifty ended in another state."}, "notes": ["The moments are spins alone, and a site's is that within a sphere whose radius is about 0.4 of its atom's shortest bond.", "Moments that are too large can reverse the polarisation's sign, as they do in iron.", "r²SCAN puts the magnetic metals Cr, Fe and Co too low in energy beside many of their compounds, so one that has been made can seem unstable, most of all where that element is among its competing phases.", "In our tests r²SCAN made most magnetic metals' net moments too large, a few by over half. A weak moment can be several times too large, and even a large one may not be real."], "caution": "Some of these results are doubtful; see the notes after them.", "values": {"magnetic_order": "ferromagnetic", "kind_of_order_is_decided_in_this_method": true, "net_moment_μB_per_formula_unit": 0.73, "magnetisation_T": 0.11, "site_moments_μB": {"Zr": -0.3, "Cr": 1.66}, "spin_polarisation_at_fermi_level_percent": -65, "list_of_orders": [{"order": "parallel spins", "energy_meV_per_magnetic_atom": 0}, {"order": "spins opposed in none of the Cr–Cr pairs at 3.35 Å and all at 7.07 Å", "energy_meV_per_magnetic_atom": 9.9}, {"order": "spins opposed in 1/4 of the Cr–Cr pairs at 3.35 Å and none at 7.07 Å (1.2 μB on Cr)", "energy_meV_per_magnetic_atom": 59}, {"order": "spins opposed in half of the Cr–Cr pairs at 3.35 Å and all at 7.07 Å (0.9 μB on Cr)", "energy_meV_per_magnetic_atom": 74}, {"order": "spins opposed in all of the Cr–Cr pairs at 3.35 Å and all at 7.07 Å (1.0 μB on Cr)", "energy_meV_per_magnetic_atom": 79}]}, "structure": {"cell": {"a": 3.356, "c": 7.049}, "sites": [["Zr", "2g", 0, 0, 0.2197], ["Cr", "1c", 0.5, 0.5, 0], ["In", "1d", 0.5, 0.5, 0.5]], "relaxed_in": "r²SCAN", "starting_structure": "a calculated one from the Alexandria database"}, "ground_state": {"method": "r²SCAN", "program": "dft", "energy_above_hull_meV_per_atom": 185}, "notes_on_the_results": {"notes": ["By their coarse meshes of k-points, the list's energies can be several meV off.", "The polarisation is averaged over about 0.1 eV, and is negative since it favours the minority spin.", "The opposed moments on Zr are too small to count in the order's name, and over 0.5 μB they would make it ferrimagnetic.", "This is the lowest state found from 13 collinear starts. The list's distances and energies, per Cr, are from rougher runs with fewer k-points, on the structure relaxed from parallel spins. With the two compared states relaxed and with the full k-points, the best other state lies 6.6 meV per Cr higher. The list leaves out further states, from +79 up."]}}